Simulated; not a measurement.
{"formula": "Mn2Rh3Sn", "space_group": "Cmmm", "property": "electric field gradients and quadrupole couplings", "method": {"name": "r²SCAN", "program": "dft", "known_error": "In our tests on 74 crystals, none a known magnet or with a U, 83 quadrupole couplings lay typically 10% from the measured ones, but small ones can be far off, and in four salts with nearly degenerate d orbitals Fe's Mössbauer splittings were mostly 1.6 to 3 times too large."}, "notes": ["The gradients are for atoms at rest. Vzz is the tensor's principal value of largest size. A coupling is the size of eQVzz/h, for the isotope's tabulated quadrupole moment Q (Stone, IAEA, INDC(NDS)-0833, 2021). A site's number counts its element's sites in the structure's order.", "Spin–orbit coupling is left out, which can move the gradients at and beside Sn. In our tests it moved some heavy elements' by next to nothing, and Bi's in Bi₂Se₃ by over half.", "The gradients are those of the magnetic state, whose order, uneven filling of the orbitals or slight distortion can give a site a gradient or an asymmetry that the structure's symmetry forbids. Where it makes a site's atoms differ, the largest is given. An NQR line leaves out the hyperfine field of that order, which would split it.", "The remaining notes are on the crystal's structure and ground state.", "r²SCAN can give a metal moments that are too large, or that the real one lacks, and can choose the wrong order.", "r²SCAN's large moments on Mn made several metals' volumes over 5% too large in our tests."], "caution": "Some of these results are doubtful; see the notes after them.", "values": {"sites": {"Mn1": {"Vzz_1e21_V_per_m2": 0.18, "asymmetry": 0.18, "Vzz_axis": "along b", "isotope": "55Mn", "quadrupole_coupling_size_MHz": 1.46, "highest_NQR_line_MHz": 0.436}, "Mn2": {"Vzz_1e21_V_per_m2": -1.77, "asymmetry": 0.11, "Vzz_axis": "along c", "isotope": "55Mn", "quadrupole_coupling_size_MHz": 14.1, "highest_NQR_line_MHz": 4.23}, "Mn3": {"Vzz_1e21_V_per_m2": 1.94, "asymmetry": 0.05, "Vzz_axis": "along c", "isotope": "55Mn", "quadrupole_coupling_size_MHz": 15.5, "highest_NQR_line_MHz": 4.65}, "Rh1": {"Vzz_1e21_V_per_m2": 2.14, "asymmetry": 0.46}, "Rh2": {"Vzz_1e21_V_per_m2": -1.63, "asymmetry": 0.16}, "Sn": {"Vzz_1e21_V_per_m2": 2.55, "asymmetry": 0.98}}}, "structure": {"cell": {"a": 4.388, "b": 13.196, "c": 6.174}, "sites": [["Mn", "2a", 0, 0, 0], ["Mn", "2d", 0, 0, 0.5], ["Mn", "4i", 0, 0.3331, 0], ["Rh", "4l", 0, 0.5, 0.2418], ["Rh", "8n", 0, 0.1672, 0.2474], ["Sn", "4j", 0, 0.3394, 0.5]], "relaxed_in": "r²SCAN", "starting_structure": "a calculated one from the Alexandria database"}, "ground_state": {"method": "r²SCAN", "program": "dft", "energy_above_hull_meV_per_atom": 20, "magnetic_order": "ferromagnetic"}, "notes_on_the_results": {"notes": ["By Löwdin's projections, Mn1's d orbitals hold 5.47 electrons, and dxy + dx²−y² − (dxz + dyz)/2 − dz² is −0.01, with z along the axis of Vzz; Mn2's d orbitals hold 5.48 electrons, and dxy + dx²−y² − (dxz + dyz)/2 − dz² is −0.02, with z along the axis of Vzz; Mn3's d orbitals hold 5.50 electrons, and dxy + dx²−y² − (dxz + dyz)/2 − dz² is +0.04, with z along the axis of Vzz. These counts move charge from anions to cations, so they compare only between sites with like neighbours, and to about 0.03 electron. A positive imbalance makes Vzz more positive, but uneven p orbitals, which aren't counted, often outweigh it.", "At Rh1, Rh2 and Sn, a coarser mesh of k-points may change the gradient by up to a quarter, or by 0.04 × 10²¹ V/m² where it is small.", "Where the asymmetry is near 1, Vzz's sign and axis say little."]}, "run_times": {"this_property": ["r²SCAN single point with electric field gradients, 2 runs (12 atoms, spin-polarised): 40 s (480 k-points) and 72 s (1,050 k-points) on 16 vCPUs (AMD EPYC).", "r²SCAN single point (12 atoms, 480 k-points, spin-polarised): 50 s on 16 vCPUs (AMD EPYC).", "Together these used 43 vCPU-minutes."]}}